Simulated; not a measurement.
{"formula": "Bi2W2O9", "space_group": "Pbcn", "property": "band gap", "method": {"name": "HSE06, without phonons or spin–orbit coupling, but for the values that name the coupling", "program": "dft", "known_error": "In our tests on 25 oxides of early transition metals to which it gave 2 to 4 eV, HSE06 missed the measured gap, mostly an edge of absorption, by 0.4 eV on average, and was usually too wide."}, "notes": ["HSE06's band edges were sought on its k-mesh, at points where the ground state's bands lie at or near their edges, and where its own levels pointed to a narrower gap. So a place that symmetry doesn't fix is usually taken from those bands, and is only rough.", "The change that spin–orbit coupling makes to the gap is from HSE06 made self-consistent with it.", "Coordinates of k are in the reciprocal axes of the conventional cell."], "values": {"band_gap_eV": 3.58, "gap_type": "indirect", "valence_top_at": "near k = (0, 0, 0.2)", "conduction_bottom_at": "near k = (0, 0.13, 0)", "least_direct_gap_eV": 3.64, "least_direct_gap_at": "near k = (0, 0.08, 0)", "band_gap_with_spin_orbit_eV": 3.5, "least_direct_gap_with_spin_orbit_eV": 3.57}, "measured": ["Measured on Bi2W2O9 (aurivillius-like): band gap 3.0 eV."], "structure": {"cell": {"a": 23.836, "b": 5.436, "c": 5.458}, "sites": [["Bi", "8d", 0.1963, 0.2282, 0.1342], ["W", "8d", 0.0764, 0.2543, 0.6666], ["O", "4c", 0, 0.6911, 0.25], ["O", "8d", 0.0655, 0.0424, 0.4254], ["O", "8d", 0.0879, 0.4694, 0.9937], ["O", "8d", 0.1515, 0.1809, 0.7268], ["O", "8d", 0.2498, 0.012, 0.4141]], "relaxed_in": "r²SCAN", "starting_structure": "a measured one from the Crystallography Open Database"}, "ground_state": {"method": "r²SCAN", "program": "dft", "energy_above_hull_meV_per_atom": 0, "band_gap_eV": 2.82, "band_gap_with_spin_orbit_eV": 2.73, "magnetic_order": "none"}, "notes_on_the_results": {"notes": ["At their nearest, the two edges' k-points lie 0.28 Å⁻¹ apart.", "The remaining notes are on the crystal's structure and ground state.", "The crystal's relaxation began in space group Pna2_1 with 52 atoms in the primitive cell, and ended within 0.03 Å of the higher symmetry of space group Pbcn."]}, "run_times": {"this_property": ["HSE06 single point with band energies, 2 runs (52 atoms): 75 s (9 k-points, bands at 3 k-points) and 2.1 min (18 k-points, bands at 4 k-points) on 32 vCPUs (AMD EPYC).", "HSE06+SOC single point with band energies (52 atoms, 9 k-points, bands at 3 k-points): 17 min on 32 vCPUs (Intel Xeon).", "Together these used 11 vCPU-hours."]}}